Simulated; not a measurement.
{"step": "SiCl* → Cl* + Si*", "face": "MnP-type RhSi(011)", "about": "Part of a network of reactions for the thermal atomic layer deposition of RhSi on itself. The slab was cut from the crystal at rev-vdW-DF2's lattice (a = 5.570, b = 3.107, c = 6.393 Å), and is 7.0 Å thick, with its lowest 50% of atoms held and Si outermost. In rev-vdW-DF2 it had the lowest surface energy of 38 endings of 9 low-index faces that aren't polar, each in its smallest cell, at chemical potentials midway between those of the film's equilibria with its two neighbouring solids. In rev-vdW-DF2's tests of this slab with Cl, CO and an adatom, a finer k-mesh than the energies' moved an energy of adsorption by up to 0.02 eV (1.2%), and more held layers by 0.05 eV (3.8%), where the percentages are of those energies' mean size. The film is taken to be this form of the crystal, though it may grow in another, or be amorphous.", "method": "Plane-wave PAW DFT in our DFT code. rev-vdW-DF2 made the structures and vibrations, from starts that learned potentials proposed, and r²SCAN+rVV10, optB88-vdW and RPBE are single points on those structures. optB88-vdW is close kin to rev-vdW-DF2, so their agreement shows little, and RPBE has no dispersion, so it binds large fragments too weakly. A star marks what is adsorbed. Each fragment is alone in its cell on a clean face, where a film that grows is crowded and rough. Energies are electronic, with no zero-point energy unless they say so. The slab is Rh48Si48, with its lowest 48 atoms held, in a cell of 1.58 nm² by 22.5 Å, with a dipole correction. Its k-mesh is 2×2 shifted for structures and 2×2 shifted for energies, which are extrapolated from a Gaussian smearing of 0.2 eV. Each energy had a search for lower electronic states. rev-vdW-DF2's also tested for a magnet, and the other methods have spin only where it found one. Wavenumbers are with the slab held still, so by the reduced mass the stretch of a bond to one of its atoms is too low, by up to about half where that atom is much the lighter. Reactants and products are each at their lowest found, and apart, from runs that aren't among those timed here. Atoms count as bonded within 1.22 times the sum of their covalent radii plus 0.1 Å, and hollows of different stacking aren't told apart.", "search": "The learned potential PET-MAD began 18 scans and 40 guesses with the bonds half made, and refined the lowest, which it also tried at 24 other places. Another learned potential climbed from 32 copies of the lowest tops. DFT tried 3 of the lowest paths, and a lower one may exist. Moves between sites and conformers are taken to be faster than the step. One calculator jumped between all these structures, which is the likely cause of any warning on its trajectory's energy.", "known_errors": ["Against 15 barriers of small molecules on Ru, Rh, Ir and NiAl, derived from measurements (three are those of functionals that match molecular beams, one of them RPBE), the mean absolute error was 0.41 eV (46% of the mean size) in rev-vdW-DF2, 0.50 (55%) in r²SCAN+rVV10, 0.35 (39%) in optB88-vdW and 0.16 (18%) in RPBE. On average rev-vdW-DF2 put the 7 from the gas 0.56 eV (77%) too low, the 5 splittings on the surface 0.29 eV (31%) too low and the 3 recombinations 0.28 eV (22%) too high. In rev-vdW-DF2, 29 differences between them of over 0.2 eV (0.87 on average) were 58% off, and 86% had the right sign. So rev-vdW-DF2 missed our pass mark (0.2 eV and 25%, with differences under 50% off and 85% right in sign). RPBE met it. Trends between faces are barely tested. No measured case had a halogen, a precursor or a large ligand, or was on Mo or a silicide.", "A random 162 steps were searched again on PET-MAD alone, about three times as hard and from another seed. In rev-vdW-DF2 its top was over 0.1 eV lower (about 14% of a typical barrier) in 24, and that much higher in 11. Only 10 of the lower ones were converged saddles that lead to the products, and those were at most 0.5 eV lower.", "As a test of the program alone, VASP made r²SCAN+rVV10 single points on the same structures for 1099 steps of smaller fragments without spin. Its barriers differed from our DFT code's by a mean 0.004 eV (0.6% of their mean size), and by at most 0.03."], "outcome": "The top is a saddle that was converged on DFT's forces, with a negative curvature along its mode. DFT relaxations from its two sides gave the structures before and after it. Those could stop at 0.05 eV/Å, so either may be a shelf and no true minimum.", "top_above_the_reactants_eV": {"rev-vdW-DF2": 0.39, "r²SCAN+rVV10": 0.46, "optB88-vdW": 0.4, "RPBE": 0.49, "range": "0.10 eV, 23% of their mean size (0.07 eV without RPBE)"}, "reaction_energy_eV": {"rev-vdW-DF2": -0.34, "r²SCAN+rVV10": -0.35, "optB88-vdW": -0.38, "RPBE": -0.28, "range": "0.10 eV, 30% of their mean size (0.04 eV without RPBE)", "signs": "agree"}, "rates": {"about": "By transition-state theory, at kT/h over the highest in free energy of the top and the two sides, with no tunnelling, diffusion or count of equivalent paths. Where two fragments meet, a constant is per site, and is to be multiplied by both coverages. The adsorbate's atoms vibrate harmonically on a rigid slab, with imaginary modes and those under 50 cm⁻¹ raised to that, which understates the entropy of what is loosely bound.", "°C": [200, 300, 400], "forward": {"rev-vdW-DF2_zero_point_change_to_the_top_eV": -0.01, "rev-vdW-DF2_prefactor_over_the_top_at_300_°C_per_s": "1.5e+12", "log10_rate_constant_per_s": {"rev-vdW-DF2": [8.2, 8.9, 9.4], "r²SCAN+rVV10": [7.4, 8.3, 8.9], "optB88-vdW": [8.0, 8.7, 9.3], "RPBE": [7.1, 8.0, 8.6], "range": [1.1, 0.9, 0.8], "range_without_RPBE": [0.8, 0.6, 0.5]}}, "backward": {"rev-vdW-DF2_zero_point_change_to_the_top_eV": -0.01, "rev-vdW-DF2_prefactor_over_the_top_at_300_°C_per_s": "2.3e+12", "log10_rate_constant_per_s": {"rev-vdW-DF2": [4.7, 6.1, 7.0], "r²SCAN+rVV10": [3.8, 5.3, 6.4], "optB88-vdW": [4.1, 5.5, 6.6], "RPBE": [4.3, 5.7, 6.7], "range": [0.9, 0.8, 0.6], "range_without_RPBE": [0.9, 0.8, 0.6]}}}, "in_rev-vdW-DF2": {"apart": {"SiCl*": "Si to 3 Rh and 2 Si", "Cl*": "Cl to 1 Si", "Si*": "Si to 4 Rh and 2 Si"}, "along_the_path": {"before": {"eV_against_the_top_on_the_structures_mesh": -0.4, "parting_Si1–Cl2_Å": 2.08, "bonded": "Si to 3 Rh and 2 Si"}, "top": {"eV_against_the_top_on_the_structures_mesh": 0.0, "parting_Si1–Cl2_Å": 2.31, "bonded": "Si to 3 Rh and 2 Si; Cl to 1 Si"}, "after": {"eV_against_the_top_on_the_structures_mesh": -0.5, "parting_Si1–Cl2_Å": 3.43, "bonded": "Si to 4 Rh and 2 Si; Cl to 1 Si"}}, "at_the_top": {"bonds_to_the_slab_Å": {"Si1–Rh(s)": [2.4, 2.44, 2.58], "Si1–Si(s)": [2.47, 2.64], "Cl2–Si(s)": [2.56]}, "own_bonds_Å": {"Si1–Cl2": 2.31}, "bader_charge_e": 0.14, "bader_charges_e": {"Si1": 0.77, "Cl2": -0.63}, "work_function_eV": {"clean": 4.84, "with_it": 4.86}, "d_band_centre_of_the_bonded_atoms_when_clean_eV": -2.07, "largest_move_of_a_slab_atom_Å": 0.22, "wavenumbers_cm-1": "84i 74 158 192 220 368", "structure_Å": "Si1 0.00 0.00 0.88; Cl2 -1.25 1.02 2.54; Si(s) -0.16 0.37 -1.56; Rh(s) 0.50 -1.85 -0.57; Rh(s) -2.06 -0.78 -0.45; Rh(s) 1.99 0.67 -0.36; Si(s) -2.00 1.56 0.16"}}, "run_times": ["a search for a fragment's poses with the learned potential PET-MAD (98 atoms): 174 s on 16 vCPUs (AMD EPYC).", "a search for a step's saddles with the learned potential PET-MAD (98 atoms): 475 s on 16 vCPUs (AMD EPYC).", "rev-vdW-DF2 search for a saddle and its ends in our DFT code, with the learned potential PET-MAD choosing the steps (98 atoms): 1,248 s on 16 vCPUs (Intel Xeon).", "rev-vdW-DF2 relaxation of a slab in our DFT code (96 atoms): 34 s on 16 vCPUs (AMD EPYC).", "rev-vdW-DF2 single point on a slab in our DFT code, with a search for lower electronic states, 3 runs (96 to 98 atoms): 20 to 305 s each on 16 vCPUs (AMD EPYC, Intel Xeon).", "r²SCAN+rVV10 single point on a slab in our DFT code, with a search for lower electronic states, 2 runs (96 to 98 atoms): 98 to 137 s each on 16 vCPUs (AMD EPYC).", "optB88-vdW single point on a slab in our DFT code, with a search for lower electronic states, 2 runs (96 to 98 atoms): 29 to 34 s each on 16 vCPUs (AMD EPYC).", "RPBE single point on a slab in our DFT code, with a search for lower electronic states, 2 runs (96 to 98 atoms): 16 to 19 s each on 16 vCPUs (AMD EPYC).", "searches for saddles and their ends with a learned potential, and not DFT (98 atoms): 7 s on one shared H100.", "rev-vdW-DF2 force constants of an adsorbate by finite differences in our DFT code (98 atoms): 203 s on 16 vCPUs (AMD EPYC)."]}